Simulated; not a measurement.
{"formula": "Cu2ScInO4", "space_group": "P-3m1", "property": "point defect", "of": {"defect": "Mg on Cu's site"}, "method": {"name": "HSE06 supercell at one k-point, with the atoms held where r²SCAN left them after a search in PBEsol, and corrected for its size", "program": "VASP 6.6.1, with our DFT code for the band gap and the permittivities, and pydefect 0.10.1 for the correction"}, "notes": ["Charges from +1 to −1 were calculated, in a supercell of 72 atoms whose images lie 9.8 Å apart. There, at one mean-value k-point, away from Γ, VASP relaxed nine defect structures with PBEsol, and then, with r²SCAN, the best at each charge that the defect held. A relaxation stops, often at its first step in the second functional, once it is predicted to gain under 4 meV more in the first or 8 meV in the second, and that gain is counted. One that runs out of steps may have up to 50 meV left. The size correction (after Kumagai and Oba) uses a static permittivity of 7.3 to 12.2 by axis.", "Only the nearest neighbours are listed, so longer bonds may be left out.", "A shallow level's depth isn't the hybrid's own, since the model takes its mass and permittivity from the study in r²SCAN.", "The remaining notes are on the crystal's structure and ground state.", "r²SCAN binds monovalent Cu in oxides too weakly against divalent Cu and the metal, by about 0.1 eV for each Cu atom in our test against measurement. So it makes Cu₂O unstable against CuO and Cu, though the real one is stable.", "r²SCAN puts Cu's and Ag's filled d levels too high, so such a compound's gap is typically 0.8 to 1.5 eV too narrow, and can close."], "caution": "Some of these results are doubtful; see the notes after them.", "structure": {"cell": {"a": 3.26, "c": 11.46}, "sites": [["Cu", "2d", "1/3", "2/3", 0.2455], ["Sc", "1a", 0, 0, 0], ["In", "1b", 0, 0, 0.5], ["O", "2d", "1/3", "2/3", 0.0871], ["O", "2d", "1/3", "2/3", 0.4056]], "relaxed_in": "r²SCAN", "starting_structure": "a calculated one from the Open Quantum Materials Database"}, "values": {"host_band_gap_eV": 2.11, "stable_charges": [1, 0], "further_charges_may_be_stable": true, "transition_levels": [{"charges": "+1/0", "above_valence_band_eV": 2.04, "below_conduction_band_eV": 0.07, "kind": "shallow donor"}]}, "ground_state": {"method": "r²SCAN", "program": "our DFT code", "energy_above_hull_meV_per_atom": 19, "magnetic_order": "none"}, "notes_on_the_results": {"notes": ["VASP then ran HSE06 on two of the defect's structures and on the perfect cell, with the atoms held. Those are the states that were stable in r²SCAN or might become so, and the hybrid hasn't tested any other charge. The valence-band top is the perfect cell's highest level, moved by r²SCAN's step from its k-point to the true top, and the gap of 2.1 eV is HSE06's by our DFT code.", "As the Fermi level rises through the gap, the defect's charge goes from +1 to 0. (+1/0) is shallow: no deeper state of its electron was found, and a hydrogen-like model with a calculated band mass of 0.52 free-electron masses binds it by roughly 0.067 eV. No negative state was found to be stable in the gap.", "Counting from the valence-band top, the study from r²SCAN's energies, in the same gap, has (+1/0) shallow, about 0.067 eV from the conduction-band bottom by a hydrogen-like model.", "At a charge of +1, it has 2 O at 1.90 Å, where Cu had 2 O at 1.82 Å, and lies 0.6 Å off the site.", "In HSE06 some of the charge is in a band at a charge of 0, so that state is left out.", "At a charge of −1 the extra electrons spread widely from each of the search's usual starting structures that settled in PBEsol, whose conduction band lies too low. So three distorted starting structures were relaxed again at a k-point where that band lies 0.82 eV higher. None gave a settled structure with those electrons localised in the gap. A DX centre isn't ruled out.", "These further numbers aren't settled. A state at a charge of 0 isn't counted, since some of the charge is in a band. If it is counted, then by HSE06's own states, at +1 and 0, (+1/0) lies 0.09 eV inside the conduction band. The energy of so spread an electron depends on the cell. At its one k-point, the perfect crystal's lowest empty level lies 0.50 eV above the conduction-band bottom, and the electron gains up to 0.14 eV by exchange with itself."], "on_the_method": {"known_error": "Twenty donors' levels were 0.13 eV from measured ones on average, but the eight deeper than 0.1 eV were 0.3 off and the worst 1.2."}}, "run_times": {"this_property": ["Our DFT code, r²SCAN single point (8 atoms, 98 k-points): 5 s on 4 vCPUs (Intel Xeon).", "Our DFT code, HSE06 single point with band energies (8 atoms, 192 k-points, bands at 4 k-points): 53 s on 16 vCPUs (Intel Xeon).", "Our DFT code, r²SCAN single point with band energies (8 atoms, 225 k-points, bands at 4 k-points): 4 s on 4 vCPUs (Intel Xeon).", "Our DFT code, r²SCAN DFPT Γ-point phonons, permittivity and Born charges with their ground state (8 atoms, 192 k-points, further k-points of its own for the field's response): 23 s on 16 vCPUs (AMD EPYC).", "pydefect, finite-size charge corrections, 8 runs: 2 to 3 s each on 4 vCPUs, summing to 18 s.", "Its runs, timed or not, include those on the perfect crystal, and the semilocal search for the defect's structures."]}}